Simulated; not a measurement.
{"formula": "RbGd2CuS4", "space_group": "Cmcm", "property": "effective masses", "method": {"name": "r²SCAN without spin–orbit coupling or phonons, as the bare bands' conductivity masses, averaged over each edge's carriers at 300 K", "program": "The DFT code and BoltzTraP2 26.3.1", "known_error": "We have no test on magnets, whose masses depend strongly on the functional."}, "notes": ["A carrier's mass is the harmonic mean over directions.", "The distance to the next band is the least at one k-point, among the states within 0.1 eV of the edge.", "Spin–orbit coupling on its heavy atoms can change the masses markedly.", "The moments are held in their order, which a real crystal may have lost at 300 K. Another order, even of nearly the same energy, can halve or double a heavy mass.", "Coordinates of k are in the reciprocal axes of the conventional cell.", "The remaining notes are on the crystal's structure and ground state.", "The gap in r²SCAN is typically 20 to 30% too narrow, by our tests.", "r²SCAN can choose the wrong magnetic order, or give one to a crystal that really has none."], "values": {"electron_mass_mₑ": 0.79, "electron_masses_by_direction_mₑ": {"along a": 0.39, "along b": 1.1, "along c": 2.9}, "electron_density_of_states_mass_mₑ": 1.1, "effective_density_of_conduction_states_at_300_K_per_cm3": 2.7e+19, "conduction_bottom_at": "zone-boundary point k = (0, 1, 0)", "distance_to_the_next_conduction_band_of_its_spin_eV": 0.0, "hole_mass_mₑ": 1.5, "hole_masses_by_direction_mₑ": {"along a": 0.67, "along c": 2.4, "along b": 9.5}, "hole_density_of_states_mass_mₑ": 1.9, "effective_density_of_valence_states_at_300_K_per_cm3": 6.8e+19, "valence_top_at": "Γ", "distance_to_the_next_valence_band_of_its_spin_eV": 0.0}, "structure": {"cell": {"a": 4.009, "b": 13.836, "c": 13.821}, "sites": [["Rb", "4c", 0, 0.1062, 0.25], ["Gd", "8f", 0, 0.3656, 0.0613], ["Cu", "4c", 0, 0.8339, 0.25], ["S", "4a", 0, 0, 0], ["S", "4c", 0, 0.423, 0.25], ["S", "8f", 0, 0.2601, 0.6103]], "relaxed_in": "r²SCAN", "starting_structure": "a measured one from the Crystallography Open Database"}, "ground_state": {"method": "r²SCAN", "program": "dft", "energy_above_hull_meV_per_atom": 0, "magnetic_order": "antiferromagnetic"}, "run_times": {"this_property": ["r²SCAN single point with band energies, 6 runs (16 atoms, 96 k-points, spin-polarised): from 32 s (bands at 40 k-points) to 2.8 min (bands at 320 k-points) on 16 vCPUs (AMD EPYC), summing to 9.3 min.", "BoltzTraP2, band interpolation and Boltzmann transport (16 atoms, 14 bands, 440 irreducible k-points): 19 s on 4 vCPUs (AMD EPYC).", "Together these used 2.5 vCPU-hours."]}}